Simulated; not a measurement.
{"fragment": "MoOI2", "formula": "MoOI2", "face": "Mo₅Si₃(110)", "about": "Part of a network of reactions for the thermal atomic layer deposition of Mo5Si3 on itself. The slab was cut from the crystal at rev-vdW-DF2's lattice (a = 9.661, c = 4.905 Å), and is 6.8 Å thick, with its lowest 39% of atoms held and Si outermost. In rev-vdW-DF2 it had the lowest surface energy of 18 endings of 3 low-index faces that aren't polar, each in its smallest cell, at chemical potentials midway between those of the film's equilibria with its two neighbouring solids. In rev-vdW-DF2's tests of this slab with Cl, CO and an adatom, a finer k-mesh than the energies' moved an energy of adsorption by up to 0.01 eV (0.7%), a wider cell (where the site was the same) by 0.010 eV (0.5%), and more held layers by 0.11 eV (5.8%), where the percentages are of those energies' mean size.", "method": "Plane-wave PAW DFT. rev-vdW-DF2 made the structures and vibrations, from starts that learned potentials proposed, and r²SCAN+rVV10, optB88-vdW and RPBE are single points on those structures. optB88-vdW is close kin to rev-vdW-DF2, so their agreement shows little, and RPBE has no dispersion, so it binds large fragments too weakly. A star marks what is adsorbed. Each fragment is alone in its cell on a clean face, where a film that grows is crowded and rough. Energies are electronic, with no zero-point energy unless they say so. The slab is Mo30Si24, with its lowest 21 atoms held, in a cell of 1.01 nm² by 22.5 Å, with a dipole correction. Its k-mesh is 2×2 shifted for structures and 3×3 for energies, which are extrapolated from a Gaussian smearing of 0.2 eV. Each energy had a search for lower electronic states. rev-vdW-DF2's also tested for a magnet, and the other methods have spin only where it found one. Free molecules and solids were relaxed in rev-vdW-DF2 too, in cells and meshes of their own, and each method has one cutoff for them and the slab. Atoms count as bonded within 1.22 times the sum of their covalent radii plus 0.1 Å, and hollows of different stacking aren't told apart. Wavenumbers are with the slab held still, so by the reduced mass the stretch of a bond to one of its atoms is too low, by up to about half where that atom is much the lighter.", "search": "The learned potential PET-MAD relaxed 112 starts, which were made by docking it at random sites. It then tried 64 changes to the lowest. Another learned potential relaxed 144 more starts. DFT relaxed 3 of the proposed structures.", "known_errors": ["Against 9 binding energies of H, O and small molecules on Ru, Rh and Ir, derived from measurements, the mean absolute error was 0.33 eV (29% of the mean size) in rev-vdW-DF2, 0.49 (43%) in r²SCAN+rVV10, 0.33 (29%) in optB88-vdW and 0.29 (25%) in RPBE. In rev-vdW-DF2, all of them were too strong. RPBE's error is mostly that of NH₃ and two alkanes, which it binds too weakly or not at all. In rev-vdW-DF2, 7 differences between them of over 0.2 eV (0.61 on average) were 25% off, and 100% had the right sign. So rev-vdW-DF2 missed our pass mark (0.2 eV and 25%, with differences under 50% off and 85% right in sign). Trends between faces are barely tested. No measured case had a halogen, a precursor or a large ligand, or was on Mo or a compound.", "In all 26 whole reactions that were checked against tabulated enthalpies (of metal halides, carbonyls and RuO₄), all four methods put the way from the gaseous precursor to the film too far uphill, by a mean 1.6 to 1.9 eV a molecule (47% to 57% of the mean size). Their spread doesn't show this error, and how it's shared among the steps is unknown.", "A random 75 early fragments were searched again, about three times as hard and from another seed. In rev-vdW-DF2 that found a state over 0.1 eV lower (3% of a mean formation energy) in 6 of them, by at most 0.8 eV. The larger ones among them had had about 50 to 65 starts on PET-MAD, where later ones have 112."], "first_starts_that_became_something_else_on_PET-MAD": {"MoOI* + I*": 18, "MoI2* + O*": 1}, "adsorption_energy_eV": {"reaction": "MoOI2(g) → MoOI2*", "unpaired_electrons_in_the_gas": 2, "rev-vdW-DF2": -4.87, "r²SCAN+rVV10": -4.96, "optB88-vdW": -4.67, "RPBE": -2.92, "range": "2.04 eV, 47% of their mean size (0.29 eV without RPBE)", "signs": "agree"}, "formation_energy_eV": {"reaction": "Mo(solid) + 2 HI(g) + H2O(g) → MoOI2* + 2 H2(g)", "rev-vdW-DF2": -3.92, "r²SCAN+rVV10": -4.16, "optB88-vdW": -4.02, "RPBE": -2.49, "range": "1.67 eV, 46% of their mean size (0.24 eV without RPBE)", "signs": "agree"}, "desorption": {"about": "Whole, by detailed balance with an ideal gas, assuming that every collision sticks with no barrier, on 15 sites a nm². It may react sooner. The adsorbate's atoms vibrate harmonically on a rigid slab, with imaginary modes and those under 50 cm⁻¹ raised to that, which understates the entropy of what is loosely bound.", "°C": [200, 300, 400], "rev-vdW-DF2_zero_point_change_on_adsorbing_eV": 0.04, "free_energy_of_adsorption_at_10_Pa_eV": {"rev-vdW-DF2": [-3.25, -2.93, -2.61], "r²SCAN+rVV10": [-3.35, -3.02, -2.7], "optB88-vdW": [-3.06, -2.73, -2.41], "RPBE": [-1.3, -0.97, -0.65]}, "log10_rate_constant_per_s": {"rev-vdW-DF2": [-31.0, -22.2, -16.0], "r²SCAN+rVV10": [-32.0, -23.0, -16.7], "optB88-vdW": [-28.9, -20.4, -14.5], "RPBE": [-10.2, -5.0, -1.3], "range": [21.8, 18.0, 15.4], "range_without_RPBE": [3.1, 2.6, 2.2]}}, "in_rev-vdW-DF2": {"bonded": "Mo to 3 Mo and 3 Si; I to 2 Mo (×2); O to 1 Si", "bonds_to_the_slab_Å": {"Mo1–Si(s)": [2.45, 2.48, 2.59], "Mo1–Mo(s)": [2.83, 3.02, 3.06], "I2–Mo(s)": [2.81, 2.86], "I3–Mo(s)": [2.83, 2.92], "O4–Si(s)": [1.67]}, "own_bonds_Å": {"Mo1–I2": 2.93, "Mo1–I3": 2.79, "Mo1–O4": 1.98}, "bader_charge_e": -1.29, "bader_charges_e": {"Mo1": 0.66, "I2": -0.3, "I3": -0.32, "O4": -1.32}, "work_function_eV": {"clean": 4.92, "with_it": 4.61}, "d_band_centre_of_the_bonded_atoms_when_clean_eV": -0.34, "largest_move_of_a_slab_atom_Å": 0.31, "wavenumbers_cm-1": "59 67 84 89 111 119 172 182 206 266 451 641", "poses_and_their_eV_above_it_on_the_structures_mesh": [["Mo to 3 Mo and 3 Si; I to 2 Mo (×2); O to 1 Si", 0.0], ["Mo to 3 Mo and 3 Si; I to 2 Mo; O to 2 Mo", 0.26], ["Mo to 3 Mo and 3 Si; I to 2 Mo (×2)", 0.41]], "structure_Å": "Mo1 0.00 0.00 0.77; I2 0.65 -2.74 1.57; I3 -2.63 0.43 1.59; O4 1.78 0.27 1.61; Mo(s) 0.63 0.61 -1.92; Si(s) -1.06 -1.24 -1.06; Mo(s) -1.97 1.54 -0.92; Mo(s) 1.69 -1.92 -0.91; Si(s) 2.40 0.70 0.12; Si(s) 0.45 2.34 0.09; Mo(s) -0.16 -3.85 -0.95; Mo(s) -3.75 -0.48 -0.95"}, "run_times": ["a search for a fragment's poses with the learned potential PET-MAD (58 atoms): 511 s on 16 vCPUs (Intel Xeon).", "relaxations with a learned potential, and not DFT (58 atoms): 23 s on one shared H100.", "rev-vdW-DF2 relaxation of a slab, 4 runs (54 to 58 atoms): 20 to 345 s each on 16 vCPUs (AMD EPYC, Intel Xeon).", "rev-vdW-DF2 single point on a slab, with a search for lower electronic states, 3 runs (54 to 58 atoms): 14 to 149 s each on 16 vCPUs (AMD EPYC, Intel Xeon).", "r²SCAN+rVV10 single point on a slab, with a search for lower electronic states, 2 runs (54 to 58 atoms): 105 to 167 s each on 16 vCPUs (Intel Xeon).", "optB88-vdW single point on a slab, with a search for lower electronic states, 2 runs (54 to 58 atoms): 19 to 83 s each on 16 vCPUs (AMD EPYC, Intel Xeon).", "RPBE single point on a slab, with a search for lower electronic states, 2 runs (54 to 58 atoms): 16 to 33 s each on 16 vCPUs (AMD EPYC).", "rev-vdW-DF2 force constants of an adsorbate by finite differences in the DFT code (58 atoms): 166 s on 16 vCPUs (AMD EPYC)."]}